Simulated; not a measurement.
{"formula": "Ni2SiO4", "space_group": "Pnma", "property": "barrier to an ion's migration", "of": {"ion": "Ni", "charge": 2, "mechanism": "interstitial", "path": "the easiest"}, "method": {"name": "HSE06 in a supercell, on paths from nudged elastic bands in the learned potential PET-OMat", "program": "The DFT code, with UPET 0.3.1 and ASE 3.30 for the paths", "known_error": "In our tests on 21 barriers of charged defects in insulators, nearly all of them vacancies, HSE06 missed the measured one by 0.16 eV on average and was too low in 17, where r²SCAN missed by 0.13 eV; none of those tests was on a magnet."}, "notes": ["The barrier is the least energy, above the lowest form of one isolated interstitial, at which the hops that were found join into an endless path. The energy to make the interstitial, its binding to other defects, and zero-point motion are left out.", "The potential's own figures and the hops' lengths come from structures that the learned potential PET-OMat relaxed and DFT didn't. The potential was trained on PBE, and has no notion of charge.", "HSE06 samples the supercell's whole zone with one special k-point.", "An element's sites are numbered in the order in which the structure lists them.", "The search follows a limited number of forms and hops, and can miss a lower path.", "Fixed settings of the search for hops, unless a run says otherwise: BFGS relaxes the defect's forms to 0.015 eV/Å or for 150 steps, whichever comes first. Each hop is first relaxed halfway along, in up to 5 of the roomiest ways past the atoms in between. Only hops that may bear on a barrier, and a few more, get a band, by one of those ways. Another way gets one only if its middle lies below that band's top, so a lower way can be missed. A band starts with 5 to 9 images between its ends, and has springs of 1 eV/Å² and the improved tangent. FIRE moves it to 0.3 eV/Å or for 25 steps, and then, with its top image climbing and looser limits for the others, to 0.04 eV/Å or for 80 steps. A band that passes a resting place is split there. A top image that hasn't settled is then moved on its own, by BFGS. A hop is given up if its ends relax to other places, if over 0.12 eV/Å is left on its top image, or if an atom jumps over 2.2 Å between images. In a larger cell BFGS relaxes each form and saddle to 0.01 eV/Å or for 110 steps, with a saddle kept from moving along its unstable mode, or along its band if none is found. It counts as lost there if its fastest atom's distance to one of its 4 nearest neighbours changes by over 0.3 Å. Any band still running 120 minutes into the search is stopped, and so is any relaxation at 180 minutes.", "Fixed settings of the denser bands in PET-OMat: up to 12 hops that still have no saddle, and may decide the easiest path or the barrier that was asked for, get such bands from two starts, and keep the lower. Those have 7 to 35 images between their ends, whatever number the run has set, and springs of 5 eV/Å². FIRE moves them whole for up to 250 steps, and only then do their top images climb, by BFGS. They are given up 220 minutes into the search, and in this potential the search's other two limits on time are 180 minutes longer than usual.", "Fixed settings of DFT's correction of a hop: it takes up to 10 quasi-Newton steps, which start from the potential's force constants and move no atom over 0.2 Å. They end once the next is predicted to change the energy by under 0.02 eV, or 0.06 after the last that is allowed, and that change is added. A saddle whose first forces reach 0.15 eV/Å (rms) is also tested by a step off it, if any step is left. HSE06 takes its own such steps after the semilocal functional's, from that one's geometry and force constants wherever it has settled the cell.", "The remaining notes are on the crystal's structure and ground state.", "In our tests on oxides of divalent Mn or Ni, the gap in r²SCAN with a U was mostly too narrow, by up to 1.8 eV.", "r²SCAN+U can choose the wrong magnetic order, or give one to a crystal that really has none."], "caution": "Some of these results are doubtful; see the notes after them.", "structure": {"cell": {"a": 10.14, "b": 5.92, "c": 4.735}, "sites": [["Ni", "4a", 0, 0, 0], ["Ni", "4c", 0.2268, 0.25, 0.4928], ["Si", "4c", 0.4058, 0.25, 0.9267], ["O", "4c", 0.055, 0.25, 0.7171], ["O", "4c", 0.4065, 0.25, 0.2682], ["O", "8d", 0.163, 0.5301, 0.2744]], "relaxed_in": "r²SCAN+U (U = 2.4 eV on Ni)", "starting_structure": "a measured one from the Crystallography Open Database"}, "values": {"barrier_eV": 0.87, "path_crosses_the_crystal": "along b", "hops_calculated_in_DFT": [{"between": "form A and form B", "atoms_move_by_Å": [1.43, 1.14], "saddle_above_the_lowest_form_eV": 0.87}], "energy_above_the_lowest_form_eV": {"form A": 0.0, "form B": 0.23}, "neighbours_of_the_ion_that_moves_farthest": {"at_the_limiting_saddle": "4 O at 1.95 to 2.13 Å, 1 more O at 2.39 Å and 1 Si at 2.44 Å", "nearest_other_atom_there": "Ni at 2.55 Å", "nearest_O_there_had_they_not_moved": "1.92 to 2.24 Å"}, "by_the_learned_potential_alone": {"barrier_without_size_correction_eV": 0.44, "energies_along_the_limiting_hop_without_size_correction_eV": [0.0, 0.22, 0.44, 0.34, 0.22, 0.1, 0.02], "limiting_hop_bows_by_Å": 0.0}}, "ground_state": {"method": "r²SCAN+U", "program": "dft", "energy_above_hull_meV_per_atom": 0, "magnetic_order": "antiferromagnetic"}, "notes_on_the_results": {"notes": ["The supercell has 112 atoms and repeats every 11.2 Å, with the crystal's lattice held. The interstitial is made by adding Ni²⁺, against a uniform background charge, so no polaron goes with it. The lattice is r²SCAN+U's, and HSE06's own could give another barrier. The potential has no notion of charge, so its own energies may be those of another charge.", "As the potential relaxes it in this supercell, without DFT, the interstitial can rest in several forms. Form A is a pair of Ni atoms 2.30 Å apart, in place of one on a site of Ni1. Form B, which is 0.01 eV higher, is at (0.18, 0.25, 0.03), with 5 O at 2.02 to 2.36 Å, 1 Si at 2.38 Å and 4 Ni at 2.46 to 2.67 Å.", "The barrier isn't corrected for the strain between the defect and its periodic copies, which is often worth 0.1 eV. The potential's correction, from a cell of 224 atoms (11.8 Å), wasn't applied, since the potential misses HSE06's energy for a form or saddle here by over 0.2 eV. The potential's own barrier is about the same in both cells, at 0.44 and 0.46 eV.", "For comparison, r²SCAN+U by the DFT code puts the limiting saddle 0.83 eV above the same form of the interstitial, in the same supercell, where HSE06 has 0.87.", "The supercell's net moment is 2.0 μB with the interstitial at rest, and 2.0 at the saddle, where the moving Ni has 1.7. Each was started from one pattern of spins, and other states of the spins or orbitals, which weren't searched, could shift the barrier. Hops that differ only in the spins of their two sites count as one, so another of them may be lower.", "On the interstitial as r²SCAN+U had relaxed it, HSE06 found forces of 0.10 eV/Å (rms), and took 1 step, which moved atoms by up to 0.05 Å. On the saddle as r²SCAN+U had relaxed it, HSE06 found forces of 0.10 eV/Å (rms), and took 1 step, which moved atoms by up to 0.03 Å.", "Of 29 candidate hops, the potential has a finished band for 20. The search dropped 1 of the 29 beforehand, for lying over about 5 eV halfway or for sliding to another resting place. With no correction for the cell's size, it has the limiting hop's top at 0.44 eV. The lowest hops that this calculation left to the potential are one from form B to form B, in which 2 atoms move together, by 2.56 and 2.26 Å, with its top at 1.03 eV; one from form A to form B, in which 3 atoms move together, by 3.10, 2.74 and 1.14 Å, at 1.22 eV; one from form A to form B, in which 3 atoms move together, by 2.56, 2.48 and 1.14 Å, at 1.23 eV. Those with no finished band include one from form A to form B, in which 2 atoms move, by 3.45 and 1.14 Å, whose roughly relaxed middle lies at 1.22 eV.", "For such a defect a potential can be much farther from DFT than for a simple ion in a salt. To the potential this lattice is squeezed, with a mean pressure of 4.1 GPa, which can shift its own values. PET-OMat learned the oxides and fluorides of Ni with a Hubbard U. PET-OMat takes no spins as input, and learned mostly from parallel ones.", "In the supercell the potential has 0.44 eV for the saddle that limits its own easiest path, and on the same structures, with no atom moved, a second potential, MACE-MPA-0, has 0.16 eV."]}, "run_times": {"this_property": ["PBEsol+U single point (56 atoms, 8 k-points, spin-polarised): 24 s on 4 vCPUs (AMD EPYC 9R45).", "HSE06 single point, 2 runs (56 atoms, 2 k-points, spin-polarised): 2.8 to 3.6 min each on 16 vCPUs (AMD EPYC).", "r²SCAN+U single point (56 atoms, 2 k-points, spin-polarised): 27 s on 4 vCPUs (Intel Xeon Platinum 8488C).", "The learned potential PET-OMat, relaxations and nudged elastic bands for an interstitial's hops, then single points of the smaller cell in MACE-MPA-0 (113 atoms, at least 20 paths, minima and saddles relaxed again with 225 atoms): 3.1 h on 16 vCPUs (AMD EPYC).", "The learned potential PET-OMat, finite-difference Hessian to precondition DFT's steps, 3 runs (113 atoms): 73 to 74 s each on 4 vCPUs (Intel Xeon), summing to 3.7 min.", "r²SCAN+U single point, 19 runs (113 atoms, 1 k-point, spin-polarised, charged cell): 28 to 54 s each on 16 vCPUs (AMD EPYC), summing to 12 min.", "HSE06 single point, 5 runs (113 atoms, 1 k-point, spin-polarised, charged cell): 3.8 to 7.7 min each on 16 vCPUs, summing to 25 min.", "Together these used 62 vCPU-hours."]}}